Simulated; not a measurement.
{"formula": "La3Te5", "space_group": "P6_3/mcm", "property": "relaxed structure and formation energy", "method": {"name": "r²SCAN+rVV10", "program": "dft"}, "notes": ["A learned potential took the relaxation's first steps, and DFT finished it. No distortion of lower symmetry was looked for, except any that an order of spins or orbitals brings, so the crystal may be unstable against one.", "The values with spin–orbit coupling rest on a further run, with no atom moved. All the others leave it out.", "The hull is built from a list of measured and predicted phases of these elements, in the same method. Most of those were relaxed by a learned potential and then loosely by DFT, which in a few left the potential's cell as it was.", "The states at the Fermi level are averaged over about 0.1 eV.", "A label such as Te1 counts that element's sites, in the structure's order.", "The formation energy is relative to double hcp La and trigonal Te.", "Our list of phases has no other structure of this formula, so none was compared."], "values": {"formation_energy_eV_per_atom": -1.757, "energy_above_hull_meV_per_atom": 38, "cohesive_energy_eV_per_atom": 4.91, "band_gap_eV": 0.0, "states_at_fermi_level_per_eV_per_atom": 0.06, "unenhanced_sommerfeld_coefficient_mJ_per_K2_per_mol_of_atoms": 0.14, "density_g_per_cm3": 6.7, "volume_Å3_per_atom": 32.68, "magnetic_order": "none", "formation_energy_with_spin_orbit_eV_per_atom": -1.751, "band_gap_with_spin_orbit_eV": 0.0, "states_at_fermi_level_with_spin_orbit_per_eV_per_atom": 0.06, "dimensions_of_bonding": 3, "is_polar": false, "nearest_neighbours_Å": {"Te–Te": 3.21, "La–Te": 3.23}, "neighbours": {"La": "9 Te at 3.23 to 3.46 Å", "Te1": "2 Te at 3.21 Å and 6 La at 3.46 Å", "Te2": "5 La (2 at 3.23, 2 at 3.35 and 1 at 3.44 Å)"}, "lowest_mixture_of_other_formulas": [{"formula": "La6Te11", "space_group": "C222", "share_of_atoms": 0.531, "formation_energy_eV_per_atom": -1.717, "structure_is_from": "our own calculations"}, {"formula": "La2Te3", "space_group": "Pnma", "share_of_atoms": 0.469, "formation_energy_eV_per_atom": -1.885, "structure_is_by_analogy": true}], "energy_above_that_mixture_meV_per_atom": 38}, "structure": {"cell": {"a": 9.691, "c": 6.429}, "sites": [["La", "6g", 0.371, 0, 0.25], ["Te", "4d", "1/3", "2/3", 0], ["Te", "6g", 0.7264, 0, 0.25]], "relaxed_in": "r²SCAN+rVV10", "before_relaxation": {"source": "a calculated one from the Alexandria database", "space_group": "P6_3/mcm", "cell": {"a": 9.747, "c": 6.435}, "sites": [["La", "6g", 0.3705, 0, 0.25], ["Te", "4d", "1/3", "2/3", 0], ["Te", "6g", 0.7235, 0, 0.25]]}}, "notes_on_the_results": {"notes": ["Through its 9 Te, La shares faces with 10 La, and corners with 8 La.", "The relaxed crystal is itself among the listed phases, one from Alexandria.", "No lower state came from starting with parallel spins."], "on_the_method": {"known_error": "On compounds with a large volume per atom in our tests, it missed measured formation enthalpies by 0.06 eV per atom and volumes by 1.7% on average. Its competing phases and elements may have used any of our builds. Put on one zero, their energies agreed within 0.13 meV per atom in nine of ten, but about one magnetic run in fifty ended in another state."}}, "run_times": {"relaxation_and_ground_state": ["The learned potential PET-MAD, first guess at the structure, which DFT may not use (16 atoms): 13 s on 4 vCPUs (Intel Xeon).", "r²SCAN+rVV10 single point, 5 runs (16 atoms): from 18 s (96 k-points, light settings) to 44 s (96 k-points, spin-polarised, light settings) on 4 vCPUs (Intel Xeon), summing to 3.0 min.", "r²SCAN+rVV10 relaxation (16 atoms, 96 k-points, 5 steps): 23 s on 4 vCPUs (Intel Xeon 6975P-C).", "r²SCAN+rVV10 relaxation (16 atoms, 200 k-points, 4 steps): 4 s on one H100 GPU.", "r²SCAN+rVV10 single point with band energies (16 atoms, 96 k-points, bands at 68 k-points): 26 s on 16 vCPUs (AMD EPYC).", "r²SCAN+rVV10 single point with density of states (16 atoms, 45 k-points, 360-point k-mesh for the density of states): 23 s on 4 vCPUs (Intel Xeon 6975P-C).", "r²SCAN+rVV10+SOC single point with density of states (16 atoms, 45 k-points, 360-point k-mesh for the density of states): 5 s on one H100 GPU.", "Together these used 23 vCPU-minutes and 8 s of an H100."]}}